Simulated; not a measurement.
{"formula": "Ba3SrNb2O9", "space_group": "P-3m1", "property": "elastic stiffness", "method": {"name": "r²SCAN, from the stresses under strains of about 1% with the atoms relaxed, at 0 K", "program": "dft", "known_error": "In our tests of r²SCAN on semiconductors and insulators without moments, the bulk modulus was typically 6% from the measured one (167 crystals), and the shear modulus 4%, mostly too high (57)."}, "notes": ["The constants are the independent ones, in Voigt's notation, with x along a and y in the plane of a and b.", "The first three moduli are a polycrystal's, as Hill's means of Reuss's and Voigt's bounds, and they give the sound speeds and the Debye temperature. The hydrostatic bulk modulus is a single crystal's, in the limit of zero pressure. The minimum conductivity is Cahill's estimate of what vibrations alone would carry in the same solid fully disordered, at high temperature, and isn't the crystal's.", "An elastically stable crystal can still have unstable vibrations.", "The remaining notes are on the crystal's structure and ground state.", "A real form can lie above another if it is made at high pressure or temperature. DFT can also misrank two forms, as r²SCAN puts rutile above anatase, and hcp Co above bcc.", "In a wide-gap oxide of Ti, V, Nb, Ta, Mo or W, the gap in r²SCAN is typically 0 to 15% below the measured edge of absorption, by our tests."], "values": {"bulk_modulus_GPa": 97.4, "shear_modulus_GPa": 55.9, "young_modulus_GPa": 141, "poisson_ratio": 0.26, "elastically_stable": true, "elastic_constants_GPa": {"C11": 204, "C12": 71.3, "C13": 66.1, "C33": 107, "C44": 60.6, "C14": -7.2}, "density_g_per_cm3": 5.86, "hydrostatic_bulk_modulus_GPa": 92.3, "bulk_modulus_bounds_GPa": [92.3, 102], "shear_modulus_bounds_GPa": [53.4, 58.3], "universal_anisotropy_index": 0.56, "bulk_over_shear_modulus": 1.74, "young_moduli_along_x_y_z_GPa": [156, 156, 75.6], "linear_compressibilities_along_x_y_z_per_TPa": [1.98, 1.98, 6.88], "longitudinal_sound_speed_km_per_s": 5.42, "transverse_sound_speed_km_per_s": 3.09, "mean_sound_speed_km_per_s": 3.43, "debye_temperature_K": 408, "minimum_lattice_thermal_conductivity_W_per_m_K": 1.0}, "structure": {"cell": {"a": 5.958, "c": 7.644}, "sites": [["Ba", "1a", 0, 0, 0], ["Ba", "2d", "1/3", "2/3", 0.2971], ["Sr", "1b", 0, 0, 0.5], ["Nb", "2d", "1/3", "2/3", 0.8322], ["O", "3e", 0.5, 0, 0], ["O", "6i", 0.1771, 0.8229, 0.7023]], "relaxed_in": "r²SCAN", "starting_structure": "a calculated one from the Materials Project"}, "ground_state": {"method": "r²SCAN", "program": "dft", "energy_above_hull_meV_per_atom": 8, "magnetic_order": "none"}, "notes_on_the_results": {"notes": ["The remaining notes are on the crystal's structure and ground state.", "The crystal lies 8 meV per atom above another structure of this formula, a measured one (COD 2020161) in space group P6_3/m."]}, "run_times": {"this_property": ["r²SCAN relaxation in a fixed cell for the elastic constants, 5 runs (15 atoms, 100 k-points): from 10 s (3 steps) to 47 s (8 steps) on 16 vCPUs (AMD EPYC), summing to 2.5 min."]}}